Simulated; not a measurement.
{"material": "amorphous SiO₂/largely crystalline HfO₂ with an oxide layer of 75% Ba and 25% Rb", "family": "dipole layers between amorphous silica and largely crystalline hafnia", "design": {"dopant": "Ba", "codopant": "Rb", "share": 25}, "added_cations_1e14_per_cm2": {"Ba": 5.44, "Rb": 1.81}, "method": "Learned potentials made this structure. NEP89 quenched the two films, and PET-MAD relaxed them, and then, with every mass set to 25 u, melted the middle of the stack at 5000 K, held it at 3200 K for 4.5 ps, cooled it to 1400 K in 9 ps and then to 100 K, and relaxed it. r²SCAN at 500 eV (PAW, Γ point, dipole correction) then relaxed it for up to 12 steps, towards 0.12 eV/Å. Atoms tagged 0 stayed where the potentials put them, and those tagged 2 moved as one body. The undoped stacks' and crystalline oxides' values were calculated beforehand in the DFT code, with the same PAW files. A threshold shift is the vacuum step of a blank, which is the same stack with a layer of HfO₂, less this stack's.", "check_against_measurements": "This method missed its check: for six elements, differences between mean shifts were 0.32 V off, where 0.25 was allowed and predicting no change gives 0.44. That supports a large change's direction, and not its size. The other quantities are unchecked. No measured shift was compared for Ba. No measured shift was compared for Rb.", "limits": "There is no silicon channel, gate metal or fixed charge, and the layer was put at the interface by hand. The potentials have no explicit long-range electrostatics. PET-MAD's energies favour large dipoles more than r²SCAN's do, so it probably exaggerates differences between layers. The slab's free faces can set its gap. The melt's height is fixed by an assumed volume for each oxide, which the added thickness mostly repeats.", "note": "This is one small glass. Its step scatters from glass to glass by 0.6 to 1.2 V, depending on the layer, so only the mean of many is a prediction. A state's shares are as the DFT code divides it among the atoms, and another division would give other shares.", "zero_of_the_shifts": "The blank only adds HfO₂ to HfO₂, which should shift nothing, yet its vacuum step lies 0.26 ± 0.05 V from that of the stack with no layer, for an unknown cause. So the zero of these shifts is unsure by about that much, and those from the blank were mostly more negative than the measured ones.", "threshold_shift_of_all_cells_V": {"mean": -1.419, "standard_error": 0.091, "cells": 123, "mean_from_the_stack_with_no_layer": -1.155}, "r2SCAN": {"vacuum_step_hafnia_less_silica_eV": -0.444, "slab_gap_eV": 3.707, "highest_filled_state_shares": {"O": 0.95, "Si": 0.0, "Hf": 0.02, "Rb": 0.0, "Ba": 0.02}, "lowest_empty_state_shares": {"O": 0.53, "Si": 0.07, "Hf": 0.02, "Rb": 0.09, "Ba": 0.29}, "threshold_shift_V": -0.971, "largest_force_left_eV_per_angstrom": 0.111, "dopants": {"Ba": {"effective_coordination_number": 5.03, "oxygen_bond_angstrom": 2.668, "share_of_its_oxygens_on_Si": 0.35, "share_of_its_oxygens_on_Hf": 0.65}, "Rb": {"effective_coordination_number": 5.12, "oxygen_bond_angstrom": 2.853, "share_of_its_oxygens_on_Si": 0.9, "share_of_its_oxygens_on_Hf": 0.3}}, "Si_O_Si_bridges": 43, "oxygens_on_one_Si": 10, "O_O_bonds": 0}, "structure_from_the_learned_potentials": {"cell_angstrom": [10.5, 10.5, 30.0], "elements": "O O O O O Si Si O Si Si Si O Si Si O O O Si O Si Si O O Si Si Si O O O O O Si O O O O O O O O Si O O O Si O O O O O O O O Si O O O Si Si O Si Si Si O Si O Si O O O O O Hf O O O Hf O Hf O O O O O O O Hf O O O Hf Hf O O O O Hf O O O O O O Hf Hf O Hf O Hf O O Hf O O Hf Hf O O Hf O Hf O Hf O Hf O Hf O O Hf O Hf O O Hf O O O O O O O Hf Hf Rb O Ba O Ba Ba O O O O Rb O Ba Ba Ba", "tags": "101011000000111100101101001100010011001110100001010111001011010010110110211222221212112212212221212111111112222111222112211211122212121221211211111111111111111", "positions_angstrom": [[9.985, 7.725, 11.07], [6.463, 9.793, 5.435], [5.83, 5.147, 12.834], [7.145, 3.904, 5.816], [4.254, 9.61, 12.092], [9.372, 0.874, 9.204], [5.062, 9.721, 6.273], [4.737, 3.018, 6.359], [2.286, 0.317, 6.353], [1.471, 7.931, 7.622], [6.609, 5.971, 8.708], [3.157, 4.156, 8.089], [1.266, 6.659, 13.352], [9.588, 6.204, 11.495], [1.466, 7.937, 9.286], [2.211, 5.896, 14.399], [5.326, 6.929, 8.334], [5.747, 4.28, 6.551], [2.18, 7.188, 12.05], [3.699, 2.698, 7.549], [10.316, 9.363, 11.3], [3.032, 0.606, 10.42], [3.79, 0.089, 5.717], [2.407, 7.225, 10.433], [8.681, 3.822, 6.384], [6.807, 9.943, 8.702], [10.1, 10.117, 9.872], [4.986, 2.162, 11.397], [4.597, 8.189, 6.163], [6.177, 4.528, 8.102], [0.676, 4.201, 8.728], [3.894, 1.986, 10.272], [8.748, 3.639, 8.004], [8.982, 10.395, 5.496], [8.166, 6.33, 12.286], [6.66, 5.876, 10.292], [1.889, 9.407, 7.064], [8.011, 6.479, 7.988], [9.646, 2.316, 9.966], [7.723, 0.68, 9.278], [2.179, 4.283, 9.346], [4.516, 2.015, 8.768], [7.156, 9.05, 16.823], [9.978, 0.842, 7.712], [9.97, 1.032, 6.096], [5.452, 10.163, 7.812], [8.366, 7.775, 5.673], [2.414, 5.652, 10.106], [2.732, 6.909, 7.369], [1.391, 9.6, 11.739], [0.962, 0.732, 5.489], [2.664, 0.886, 13.177], [4.12, 1.162, 18.748], [2.788, 10.479, 11.893], [9.45, 2.54, 5.737], [2.49, 1.681, 7.226], [5.884, 7.654, 12.076], [7.912, 9.303, 6.014], [5.028, 8.614, 11.056], [6.197, 9.303, 10.111], [9.066, 6.73, 6.728], [6.582, 6.15, 11.883], [4.341, 6.862, 7.024], [4.889, 5.607, 6.119], [8.293, 3.57, 17.357], [9.337, 5.275, 6.046], [9.714, 3.818, 9.294], [6.791, 2.918, 17.529], [0.046, 7.358, 7.058], [3.884, 7.869, 10.228], [9.382, 5.02, 10.361], [7.828, 9.237, 7.648], [9.527, 9.37, 23.025], [4.151, 4.169, 18.844], [8.385, 5.13, 16.943], [0.139, 0.62, 22.746], [6.858, 7.619, 24.116], [5.707, 2.37, 24.555], [4.267, 2.368, 23.036], [2.899, 9.361, 24.498], [1.434, 0.521, 18.969], [0.454, 5.87, 24.561], [9.144, 3.562, 18.783], [5.707, 5.873, 24.555], [9.022, 2.465, 16.435], [9.42, 2.291, 20.897], [6.859, 4.12, 24.121], [2.897, 5.864, 24.509], [3.662, 9.407, 20.758], [0.14, 4.118, 22.749], [9.524, 2.37, 23.028], [8.577, 7.578, 20.133], [2.862, 0.618, 22.55], [5.387, 4.118, 22.739], [2.898, 2.36, 24.514], [5.501, 6.491, 17.187], [9.525, 5.87, 23.024], [4.156, 2.443, 20.908], [0.455, 2.367, 24.565], [1.55, 5.745, 20.338], [6.766, 7.359, 19.387], [9.677, 10.077, 16.428], [0.824, 8.362, 19.819], [2.958, 0.797, 20.357], [8.144, 4.017, 20.5], [9.27, 7.705, 18.234], [0.228, 9.459, 18.203], [5.388, 7.616, 22.73], [4.27, 5.866, 23.035], [2.864, 7.606, 22.55], [8.146, 2.374, 24.493], [7.421, 7.046, 17.043], [1.598, 2.369, 20.778], [4.1, 5.869, 20.939], [1.607, 7.615, 24.134], [1.605, 4.115, 24.141], [8.115, 4.12, 22.536], [7.235, 6.802, 15.13], [5.106, 5.976, 19.127], [8.114, 0.624, 22.536], [6.856, 0.62, 24.119], [9.144, 5.802, 20.849], [2.478, 7.514, 20.479], [8.146, 9.37, 24.486], [2.669, 4.112, 20.32], [1.458, 3.698, 18.594], [0.306, 2.246, 19.253], [2.862, 4.108, 22.557], [0.456, 9.368, 24.562], [4.272, 9.366, 23.027], [8.91, 9.414, 20.834], [1.607, 0.616, 24.137], [6.776, 0.541, 18.758], [0.143, 7.62, 22.74], [5.521, 2.556, 19.122], [5.707, 9.37, 24.548], [8.147, 5.874, 24.488], [1.587, 8.811, 17.017], [8.117, 7.618, 22.533], [6.57, 4.641, 19.582], [6.877, 2.343, 20.624], [5.385, 0.62, 22.734], [7.974, 0.57, 16.77], [8.078, 0.709, 20.288], [3.222, 3.592, 13.058], [0.425, 7.843, 14.025], [6.89, 0.955, 12.375], [9.286, 10.042, 12.31], [4.815, 9.352, 18.006], [8.47, 8.724, 14.296], [7.311, 0.636, 14.923], [9.388, 0.71, 18.742], [2.646, 3.112, 10.366], [3.479, 7.232, 18.79], [8.312, 4.334, 14.274], [0.169, 5.632, 12.573], [4.741, 6.659, 14.644], [1.202, 10.112, 14.841], [1.052, 6.078, 17.534]]}, "structure_after_r2SCAN": {"cell_angstrom": [10.5, 10.5, 30.0], "elements": "O O O O O Si Si O Si Si Si O Si Si O O O Si O Si Si O O Si Si Si O O O O O Si O O O O O O O O Si O O O Si O O O O O O O O Si O O O Si Si O Si Si Si O Si O Si O O O O O Hf O O O Hf O Hf O O O O O O O Hf O O O Hf Hf O O O O Hf O O O O O O Hf Hf O Hf O Hf O O Hf O O Hf Hf O O Hf O Hf O Hf O Hf O Hf O O Hf O Hf O O Hf O O O O O O O Hf Hf Rb O Ba O Ba Ba O O O O Rb O Ba Ba Ba", "tags": "101011000000111100101101001100010011001110100001010111001011010010110110211222221212112212212221212111111112222111222112211211122212121221211211111111111111111", "positions_angstrom": [[9.906, 7.748, 11.045], [6.463, 9.793, 5.435], [5.778, 5.086, 12.766], [7.145, 3.904, 5.816], [4.25, 9.613, 12.062], [9.355, 0.889, 9.203], [5.062, 9.721, 6.273], [4.737, 3.018, 6.359], [2.286, 0.317, 6.353], [1.471, 7.931, 7.622], [6.609, 5.971, 8.708], [3.157, 4.156, 8.089], [1.185, 6.613, 13.294], [9.535, 6.212, 11.445], [1.448, 7.942, 9.28], [2.077, 5.797, 14.336], [5.326, 6.929, 8.334], [5.747, 4.28, 6.551], [2.173, 7.158, 12.045], [3.699, 2.698, 7.549], [10.298, 9.364, 11.324], [3.003, 0.617, 10.428], [3.79, 0.089, 5.717], [2.393, 7.231, 10.429], [8.681, 3.822, 6.384], [6.807, 9.943, 8.702], [10.032, 10.128, 9.906], [4.958, 2.153, 11.404], [4.597, 8.189, 6.163], [6.177, 4.528, 8.102], [0.676, 4.201, 8.728], [3.875, 1.987, 10.274], [8.748, 3.639, 8.004], [8.982, 10.395, 5.496], [8.129, 6.305, 12.27], [6.647, 5.871, 10.281], [1.889, 9.407, 7.064], [8.011, 6.479, 7.988], [9.639, 2.326, 9.967], [7.704, 0.704, 9.248], [2.179, 4.286, 9.346], [4.516, 2.015, 8.768], [6.742, 8.838, 16.735], [9.978, 0.842, 7.712], [9.97, 1.032, 6.096], [5.452, 10.163, 7.812], [8.366, 7.775, 5.673], [2.416, 5.669, 10.07], [2.732, 6.909, 7.369], [1.399, 9.538, 11.664], [0.962, 0.732, 5.489], [2.581, 0.794, 13.203], [3.684, 0.877, 18.619], [2.766, 10.446, 11.889], [9.45, 2.54, 5.737], [2.49, 1.681, 7.226], [5.857, 7.629, 12.062], [7.912, 9.303, 6.014], [5.023, 8.609, 11.041], [6.213, 9.283, 10.104], [9.066, 6.73, 6.728], [6.544, 6.118, 11.871], [4.341, 6.862, 7.024], [4.889, 5.607, 6.119], [7.934, 3.282, 17.233], [9.337, 5.275, 6.046], [9.711, 3.825, 9.288], [6.486, 2.487, 17.406], [0.046, 7.358, 7.058], [3.87, 7.875, 10.214], [9.322, 5.046, 10.297], [7.828, 9.237, 7.648], [9.112, 9.083, 22.906], [3.761, 3.864, 18.697], [7.936, 4.849, 16.856], [-0.276, 0.333, 22.627], [6.443, 7.333, 23.997], [5.292, 2.083, 24.436], [3.852, 2.081, 22.917], [2.484, 9.075, 24.379], [0.998, 0.25, 18.89], [0.04, 5.584, 24.442], [8.763, 3.304, 18.671], [5.292, 5.586, 24.436], [8.731, 2.247, 16.285], [9.008, 2.017, 20.782], [6.444, 3.834, 24.002], [2.482, 5.578, 24.39], [3.255, 9.118, 20.623], [-0.275, 3.832, 22.63], [9.109, 2.084, 22.909], [8.15, 7.297, 20.061], [2.446, 0.332, 22.431], [4.972, 3.831, 22.62], [2.483, 2.074, 24.395], [5.172, 6.256, 17.052], [9.11, 5.584, 22.905], [3.76, 2.15, 20.78], [0.04, 2.081, 24.446], [1.175, 5.456, 20.236], [6.357, 7.058, 19.31], [9.272, 9.841, 16.33], [0.482, 8.035, 19.627], [2.542, 0.514, 20.237], [7.729, 3.734, 20.378], [8.861, 7.435, 18.147], [-0.166, 9.212, 18.074], [4.973, 7.33, 22.611], [3.855, 5.579, 22.916], [2.45, 7.319, 22.431], [7.731, 2.087, 24.374], [7.091, 6.832, 16.964], [1.197, 2.098, 20.674], [3.731, 5.585, 20.799], [1.192, 7.329, 24.016], [1.19, 3.828, 24.022], [7.7, 3.833, 22.417], [7.076, 6.63, 15.045], [4.717, 5.665, 18.967], [7.7, 0.337, 22.417], [6.44, 0.334, 24.0], [8.721, 5.517, 20.729], [2.117, 7.232, 20.353], [7.731, 9.084, 24.367], [2.285, 3.82, 20.198], [1.066, 3.413, 18.487], [-0.1, 1.981, 19.155], [2.447, 3.821, 22.438], [0.041, 9.081, 24.443], [3.857, 9.08, 22.908], [8.545, 9.134, 20.716], [1.192, 0.329, 24.018], [6.321, 0.227, 18.723], [-0.272, 7.334, 22.622], [5.128, 2.234, 19.022], [5.292, 9.083, 24.43], [7.732, 5.587, 24.369], [1.226, 8.686, 16.89], [7.702, 7.331, 22.415], [6.178, 4.308, 19.386], [6.473, 2.066, 20.525], [4.97, 0.333, 22.615], [7.557, 0.334, 16.711], [7.667, 0.422, 20.198], [3.205, 3.438, 13.188], [0.307, 7.796, 13.905], [6.855, 0.98, 12.409], [9.367, 10.073, 12.414], [4.371, 9.05, 17.88], [8.22, 8.58, 14.189], [6.978, 0.416, 14.842], [8.946, 0.464, 18.623], [2.644, 3.123, 10.37], [3.079, 6.911, 18.637], [8.352, 4.293, 14.213], [0.135, 5.592, 12.462], [4.548, 6.576, 14.508], [0.852, 10.128, 14.754], [0.664, 5.822, 17.551]]}, "run_times": ["melt and quench of 2 cells with the learned potential PET-MAD, 64 runs (159 atoms): 1,761 to 6,635 s each on 4 vCPUs (AMD EPYC, Intel Xeon).", "r²SCAN relaxation, 123 runs (159 atoms): 126 to 4,817 s each on 16 vCPUs (AMD EPYC, Intel Xeon).", "HSE06 single point, 4 runs (159 atoms): 655 to 1,001 s each on 16 vCPUs (Intel Xeon)."]}